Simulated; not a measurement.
{"formula": "HfPt2Zn", "space_group": "I4/mmm", "property": "electric field gradients and quadrupole couplings", "method": {"name": "r²SCAN", "program": "dft", "known_error": "In our tests on 74 crystals, 83 quadrupole couplings of various elements lay typically 10% from the measured ones, and within 25% four times in five, though small ones can be far off."}, "notes": ["The gradients are for atoms at rest. Vzz is the tensor's principal value of largest size. A coupling is the size of eQVzz/h, for the isotope's tabulated quadrupole moment Q (Stone, IAEA, INDC(NDS)-0833, 2021).", "Spin–orbit coupling is left out, which can move the gradients at and beside Hf and Pt. In our tests it moved some heavy elements' by next to nothing, and Bi's in Bi₂Se₃ by over half."], "caution": "Some of these results are doubtful; see the notes after them.", "values": {"sites": {"Hf": {"Vzz_1e21_V_per_m2": -5.27, "asymmetry": 0.0, "isotope": "177Hf", "quadrupole_coupling_size_MHz": 429, "highest_NQR_line_MHz": 91.9}, "Pt": {"Vzz_1e21_V_per_m2": null}, "Zn": {"Vzz_1e21_V_per_m2": 0.57, "asymmetry": 0.0, "Vzz_axis": "along c", "isotope": "67Zn", "quadrupole_coupling_size_MHz": 1.69, "highest_NQR_line_MHz": 0.507}}}, "structure": {"cell": {"a": 4.053, "c": 7.736}, "sites": [["Hf", "2a", 0, 0, 0], ["Pt", "4d", 0, 0.5, 0.25], ["Zn", "2b", 0, 0, 0.5]], "relaxed_in": "r²SCAN", "starting_structure": "a calculated one from the Alexandria database"}, "ground_state": {"method": "r²SCAN", "program": "dft", "energy_above_hull_meV_per_atom": 21, "magnetic_order": "none"}, "notes_on_the_results": {"notes": ["In 10²¹ V/m², Vzz comes out as −9.12 (asymmetry 0.00) at Pt. That isn't given as a value, since this run lacks the harder PAW data that we use for that element.", "At Hf, a coarser mesh of k-points may change the gradient by up to a quarter, or by 0.04 × 10²¹ V/m² where it is small.", "The remaining notes are on the crystal's structure and ground state.", "The crystal lies 21 meV per atom above another structure of this formula, one from OQMD in space group Pmmn.", "Spin–orbit coupling takes the ground state's density of states at the Fermi level from 0.09 to 0.06 per eV per atom."]}, "run_times": {"this_property": ["r²SCAN single point with electric field gradients (4 atoms, 16,000 k-points): 18 s on 16 vCPUs (AMD EPYC).", "r²SCAN single point with electric field gradients (4 atoms, 6,400 k-points): 77 s on 4 vCPUs (Intel Xeon).", "Together these used 9.9 vCPU-minutes."]}}